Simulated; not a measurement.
{"material": "amorphous Si₈₄Sr₁₆ oxide", "nominal_atomic_percent": {"O": 64.79, "Si": 29.58, "Sr": 5.63}, "how_its_cells_were_made": "The learned potential PET-MAD-S 1.6 cooled 6 melts of about 100 atoms (starting temperature 4000 to 4400 K) at 88 to 97 K/ps, with its pressure corrected to DFT's, to 45% of their starting temperature, and then to 300 K in a few ps. VASP, in r²SCAN+rVV10 without spin, then relaxed each glass's atoms and volume at 0 K. Springs kept the hot anions from pairing. So fast a quench leaves more disorder than a real glass has, and the composition may really crystallise or unmix.", "cell": "Number 6 of 6. One cell's values scatter about the glass's.", "atoms_in_the_cell": {"O": 64, "Si": 29, "Sr": 6}, "structure": {"method": "A learned potential's quench, last relaxed in r²SCAN+rVV10 by our DFT code.", "cubic_cell_side_angstrom": 11.448, "positions_angstrom": {"O": [[1.53, 4.15, 6.38], [3.53, 0.53, 7.58], [6.93, 9.41, 9.51], [7.73, 1.26, 8.85], [5.86, 5.06, 4.2], [5.58, 3.36, 6.21], [9.9, 10.24, 6.15], [3.94, 9.36, 8.04], [2.35, 10.69, 9.72], [1.18, 0.43, 3.36], [8.78, 1.05, 6.43], [9.44, 8.61, 9.49], [9.26, 2.94, 0.68], [0.39, 8.79, 5.47], [11.1, 2.7, 3.57], [7.51, 6.85, 9.06], [6.46, 1.71, 11.16], [10.07, 2.34, 8.25], [5.4, 0.39, 4.51], [9.26, 7.11, 2.11], [3.86, 8.46, 5.6], [2.73, 6.27, 5.14], [7.83, 7.89, 0.02], [10.05, 0.35, 4.07], [4.54, 7.07, 3.35], [10.7, 4.94, 2.25], [9.35, 7.71, 5.64], [7.8, 10.75, 4.65], [2.45, 8.45, 3.37], [11.41, 9.3, 8.0], [5.59, 7.55, 7.39], [3.5, 3.77, 4.77], [7.79, 3.63, 10.01], [2.03, 5.61, 8.66], [5.61, 2.69, 8.86], [5.78, 9.5, 3.47], [8.52, 5.44, 0.26], [10.97, 1.72, 10.62], [11.38, 6.4, 6.65], [1.61, 8.14, 10.26], [4.91, 11.1, 9.7], [1.21, 3.23, 1.46], [6.38, 10.59, 0.36], [9.71, 11.2, 8.68], [1.03, 3.19, 8.85], [8.96, 5.54, 4.24], [5.92, 9.92, 6.21], [7.01, 7.3, 4.48], [4.16, 0.64, 2.17], [7.64, 5.91, 6.61], [1.29, 4.66, 3.76], [1.82, 10.05, 0.79], [0.92, 11.28, 6.34], [6.7, 6.42, 1.98], [11.13, 7.0, 3.9], [5.61, 5.17, 8.17], [11.33, 10.14, 10.5], [5.43, 2.67, 3.5], [10.84, 0.89, 1.64], [6.83, 0.92, 2.21], [10.34, 4.25, 10.09], [4.78, 8.72, 10.95], [8.69, 0.45, 0.27], [3.49, 3.59, 7.87]], "Si": [[11.02, 2.87, 9.44], [7.1, 0.56, 0.67], [5.12, 3.71, 4.67], [9.08, 1.08, 8.01], [1.99, 4.2, 7.95], [4.85, 8.88, 6.77], [9.11, 11.35, 5.32], [8.25, 6.6, 5.27], [5.41, 1.12, 3.03], [3.32, 7.58, 4.35], [2.22, 4.75, 5.04], [0.03, 10.02, 6.5], [6.88, 2.31, 9.73], [7.91, 8.2, 9.88], [6.22, 10.41, 4.66], [6.63, 6.37, 7.77], [8.97, 4.09, 11.01], [6.03, 6.5, 3.48], [11.2, 1.13, 3.25], [5.7, 9.92, 10.47], [0.42, 3.84, 2.66], [3.62, 10.9, 8.69], [8.03, 6.73, 1.11], [9.94, 1.48, 0.44], [1.49, 9.68, 10.7], [5.08, 3.68, 7.73], [10.45, 9.89, 9.18], [10.03, 6.09, 3.13], [10.98, 7.39, 5.52]], "Sr": [[0.47, 9.45, 2.87], [2.13, 1.12, 0.98], [4.16, 9.45, 1.81], [2.74, 0.94, 5.45], [3.65, 7.21, 9.45], [11.42, 6.76, 8.95]]}}, "density": {"method": "The volume that VASP's r²SCAN+rVV10 gave after the learned potential's quench.", "known_error": "It was 4% from the measured density (root mean square) in 45 oxide glasses and dense films.", "g_per_cm3": 2.62}, "thermal_conductivity": {"method": "Calculated by the harmonic theory of Allen and Feldman, in r²SCAN+rVV10 without spin, by our plane-wave PAW DFT code. That relaxed the cell's atoms again at its volume, to 0.003 eV/Å, and found its force constants by perturbation theory, at 500 eV and Γ. They were interpolated to 4×4×4 wavevectors, with the long-ranged forces of the Born charges. A mode's diffusivity sums its couplings to the others by the heat flux, and we gave that sum's delta function a Gaussian's standard deviation of 1.4 meV, which is four spacings of the lower half of the modes. The modes have Bose–Einstein statistics, and the structure is frozen at every temperature. Anharmonicity, the long free paths of sound waves, any electrons' heat and a film's interfaces are left out.", "known_error": "It usually reads low, and it failed its check on films. For about 55 bulk oxide glasses at room temperature, it gave a median 0.8 of the measured value, and 0.65 to 1.1 for eight in ten. About a quarter of those were measured as diffusivities, which we multiplied by our own heat capacities. For 19 oxide and nitride films the median was 0.8 too, but that range was 0.5 to 1.6, and it predicted the changes between one laboratory's films no better than assuming none. In–Zn and In–Ga–Zn oxides read 0.45 to 0.75, and no oxide of Hf or Zr could be checked. Other temperatures are nearly unchecked, and the cold values can be much lower still, as Si₃N₄'s was at 100 K.", "at_300_k_w_per_m_k": 0.741, "along_x_y_and_z_at_300_k_w_per_m_k": [0.745, 0.662, 0.816], "by_temperature_w_per_m_k": {"100 K": 0.38, "150 K": 0.518, "200 K": 0.616, "250 K": 0.687, "300 K": 0.741, "400 K": 0.817, "500 K": 0.865, "600 K": 0.897}}, "dielectric_response": {"method": "Perturbation theory in r²SCAN+rVV10 by our DFT code, on a shifted 2×2×2 mesh, with the ions' part from the harmonic modes at Γ. One soft mode can dominate that part in a cell.", "known_error": "These weren't themselves checked against measurements. In 356 oxide cells both constants were a median 2% above those of a method in VASP, whose static constant erred by about 25% against measured oxides. That one was 1.6 to 1.8 times too high for five of nine films with much La or Zr, and only 0.4 to 0.6 of the four highest measured constants, those of Nb₂O₅, SrTa₂O₆, LaLuO₃ and a bismuth borate.", "electronic_dielectric_constant": 2.28, "static_dielectric_constant": 5.27, "mean_born_charges_e": {"O": -1.66, "Si": 3.18, "Sr": 2.37}}, "run_times": ["r²SCAN+rVV10 relaxation, perturbation theory with a field and Allen–Feldman sums in our DFT code (99 atoms): 464 s on 16 vCPUs (AMD EPYC)."]}